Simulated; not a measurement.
{"formula": "Na2Ag3Zn", "space_group": "R-3m", "property": "orbital make-up of the electronic states", "method": {"name": "r²SCAN, with Löwdin's projections of the states", "program": "our DFT code", "known_error": "In our tests on 61 crystals, our DFT code and VASP agreed within 0.05 eV on a centre and 1 point on a share nine times in ten, but another choice of orbitals often changes a share by 10 to 60% of itself, and typically moves a centre by 0.1 eV, or by 0.3 for an early metal's d and 0.7 for a metal's p."}, "notes": ["Our DFT code projects the states on free atoms' orbitals, made orthogonal by Löwdin's method, and our own script averages over energy, so counts and shares are approximate.", "A shell's centre is the mean energy of the middle 80% of its filled states, over all its element's atoms, and its marks are the means around their 10% and 90% points. Its count includes its share of the bonds, so a formally empty shell has one too.", "In our tests against measurement (in arXiv:1505.05245 and arXiv:2007.11150), r²SCAN put the d states of Zn and Cd 1.6 to 3.2 eV too high.", "Energies are from the Fermi level, and states are counted down to −12 eV, or −17 for Zn 3d. A shell may have gaps between its marks, so its centre is a mean and needn't be a level. Weight in a distant band can pull a mark far out, and the centre too.", "Densities of states are of both spins, and are converged to about 5%, except beside narrow peaks and in dips. Those at the Fermi level are averaged over about 0.1 eV, so beside a steep edge they take in its tail."], "caution": "Some of these results are doubtful; see the notes after them.", "values": {"filled_shells": {"Ag 4d": {"electrons_per_atom": 9.9, "centre_eV": -4.89, "lower_mark_eV": -5.9, "upper_mark_eV": -4.1}, "Zn 3d": {"electrons_per_atom": 10.0, "centre_eV": -7.51, "lower_mark_eV": -7.7, "upper_mark_eV": -7.0}}, "states_at_the_fermi_level_per_eV_per_atom": 0.27, "mean_states_per_eV_per_atom_in_ranges_from_the_fermi_level": {"−1.5 to 0 eV": 0.27, "−0.3 to 0 eV": 0.29, "0 to 0.3 eV": 0.24, "0 to 1.5 eV": 0.32}, "shares_at_the_fermi_level_percent": {"Ag 4d": 6, "the rest": 93}, "states_at_the_fermi_level_per_eV_per_atom_of_its_element": {"Ag 4d": 0.035, "Zn 3d": 0.004}}, "structure": {"cell": {"a": 5.65, "c": 12.949}, "sites": [["Na", "6c", 0, 0, 0.3758], ["Ag", "9d", 0.5, 0, 0.5], ["Zn", "3a", 0, 0, 0]], "relaxed_in": "r²SCAN", "starting_structure": "a guess, made by putting other elements into another crystal's structure, and relaxing or resizing it with learned potentials"}, "ground_state": {"method": "r²SCAN", "program": "our DFT code", "energy_above_hull_meV_per_atom": 0, "magnetic_order": "none"}, "notes_on_the_results": {"notes": ["Within 1.5 eV of the Fermi level the density of states, per eV and atom and averaged over about 0.1 eV, is highest (0.40) at +1.20 eV. Within 1.5 eV of the Fermi level it is lowest (0.23) at the lower end of that range.", "The rest of the states lies in shells that aren't named, such as most elements' outer s, or in no orbital, as between the atoms. At the Fermi level it is so large that the named shells are a poor description. Most metals' empty p shells aren't projected on, so their neighbours' counts and shares take in part of that weight.", "The remaining notes are on the crystal's structure and ground state.", "Learned potentials relaxed some other structures of this formula and put them higher, and DFT didn't calculate them, so one may still be lower."]}, "run_times": {"this_property": ["Our DFT code, r²SCAN single point with density of states (6 atoms, 8×8×8 k-mesh, 14×14×14 k-mesh for the density of states): 25 s on 16 vCPUs (Intel Xeon)."]}}